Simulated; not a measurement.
{"formula": "C2H12N2O7P2", "space_group": "P-1", "property": "spin–orbit splittings at the band edges", "method": {"name": "r²SCAN with spin–orbit coupling", "program": "dft", "known_error": "In our tests on 11 semiconductors with no atom heavier than tellurium, r²SCAN's split-off energies were typically 5% under the measured ones (in Carrier and Wei, arXiv:cond-mat/0403409), while its gaps are usually too narrow, and its spin splittings have had only one test against measurement (Sakano et al., arXiv:1205.3005)."}, "notes": ["The bands, and so the gap, were made self-consistent with spin–orbit coupling, with no atom moved.", "The crystal has an inversion, which with time reversal keeps every level twofold, so no band's spins are split.", "Coordinates of k are in the reciprocal axes of the conventional cell.", "The remaining notes are on the crystal's structure and ground state.", "In a crystal of molecules, the gap in r²SCAN+rVV10 was typically 35 to 45% narrower than by G₀W₀ in our tests."], "structure": {"cell": {"a": 6.08, "b": 7.492, "c": 9.93, "alpha": 91.7, "beta": 103.74, "gamma": 101.29}, "sites": [["C", "2i", 0.1262, 0.2568, 0.1908], ["C", "2i", 0.1742, 0.278, 0.3473], ["H", "2i", 0.0596, 0.7623, 0.8513], ["H", "2i", 0.0607, 0.1681, 0.3823], ["H", "2i", 0.1415, 0.407, 0.3834], ["H", "2i", 0.1484, 0.5249, 0.1458], ["H", "2i", 0.2172, 0.8066, 0.3596], ["H", "2i", 0.1856, 0.1403, 0.1555], ["H", "2i", 0.2189, 0.4017, 0.028], ["H", "2i", 0.4085, 0.4692, 0.1854], ["H", "2i", 0.41, 0.8242, -0.013], ["H", "2i", 0.4354, 0.289, 0.5239], ["H", "2i", 0.4478, 0.1416, 0.3955], ["H", "2i", 0.4635, 0.6305, 0.6109], ["P", "2i", 0.1497, 0.3109, 0.724], ["P", "2i", 0.4588, 0.0608, 0.7963], ["O", "2i", 0.0826, 0.7377, 0.3932], ["O", "2i", 0.1125, 0.3927, 0.8539], ["O", "2i", 0.2058, 0.1103, 0.7543], ["O", "2i", 0.3368, 0.416, 0.6646], ["O", "2i", 0.3951, 0.7914, 0.0847], ["O", "2i", 0.4235, 0.8715, 0.8439], ["O", "2i", 0.4394, 0.9192, 0.3283], ["N", "2i", 0.237, 0.4227, 0.1348], ["N", "2i", 0.4171, 0.2695, 0.4183]], "relaxed_in": "r²SCAN+rVV10", "starting_structure": "a measured one from the Crystallography Open Database"}, "values": {"r²SCAN_gap_without_the_coupling_eV": 6.35, "r²SCAN_gap_with_the_coupling_eV": 6.35, "valence_top_at": "near k = (0.08, 0.33, −0.42)", "conduction_bottom_at": "Γ", "valence_spin_splitting_meV": 0, "valence_spin_splitting_coefficient_α_eV_Å": 0, "conduction_spin_splitting_meV": 0, "conduction_spin_splitting_coefficient_α_eV_Å": 0}, "ground_state": {"method": "r²SCAN+rVV10", "program": "dft", "energy_above_hull_meV_per_atom": 47, "magnetic_order": "none"}, "notes_on_the_results": {"notes": ["Without the coupling, neither edge is a threefold level that lies clear of the other bands, so no split-off energy is given."]}, "run_times": {"this_property": ["r²SCAN single point, 2 runs (50 atoms): 7 s (24 k-points) and 10 s (90 k-points) on 16 vCPUs (AMD EPYC).", "r²SCAN single point with band energies, 2 runs (50 atoms, 24 k-points): 17 s (bands at 30 k-points) and 25 s (bands at 117 k-points) on 16 vCPUs (AMD EPYC).", "r²SCAN+SOC single point with band energies (50 atoms, 24 k-points, with a search for the band edges over many further k-points): 21 s on 16 vCPUs (AMD EPYC).", "Together these used 21 vCPU-minutes."]}}